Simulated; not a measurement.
{"formula": "Ta2Fe3Co", "space_group": "P6_3/mmc", "property": "magnetocrystalline anisotropy and orbital moments", "method": {"name": "r²SCAN with spin–orbit coupling, in the projected form, by second variation, summed by tetrahedra, without the spins' canting", "program": "dft", "known_error": "On 20 ferromagnetic metals in our tests, given their measured structures and orders, it had the measured easy direction for 16 and the anisotropy constant within a factor of two for 10, but another order can reverse its sign. r²SCAN has no unique form for spins that can tilt. On 60 random magnets with small cells, in the DFT code but with smearing, older PAW data and coarser k-meshes, the spin–orbit part in its multicollinear form, which we trust less, differed from the projected form's by a median of 21%, and had the other sign for 6."}, "notes": ["The anisotropy field is 2K/M, the magnetic hardness is √(K/μ₀M²), and the bound on the energy product is for a coercivity as large as that field.", "With so heavy an element, second variation can be a third off a self-consistent result.", "The anisotropy is for 0 K, and includes the dipolar energy. We haven't tested the orbital moments against measurements.", "The remaining notes are on the crystal's structure and ground state.", "r²SCAN puts the magnetic metals Cr, Fe and Co too low in energy beside many of their compounds, so one that has been made can seem unstable, most of all where that element is among its competing phases.", "r²SCAN can give a metal moments that are too large, or that the real one lacks, and can choose the wrong order."], "values": {"anisotropy_constant_MJ_per_m3": 8.12, "anisotropy_energy_meV_per_magnetic_atom": 1.0, "easy_axis": "c", "direction_is_clear_of_the_k_point_error": true, "anisotropy_field_T": 17, "magnetic_hardness_parameter": 2.68, "bound_on_the_energy_product_kJ_per_m3": 282, "spin_magnetisation_T": 1.19, "orbital_moments_μB": {"spins along c": {"Ta": 0.007, "Fe": 0.051, "Co": 0.153}, "spins along a": {"Ta": -0.006, "Fe": 0.075, "Co": 0.11}}}, "structure": {"cell": {"a": 4.849, "c": 7.864}, "sites": [["Ta", "4f", "1/3", "2/3", 0.0561], ["Fe", "6h", 0.8309, 0.6618, 0.25], ["Co", "2a", 0, 0, 0]], "relaxed_in": "r²SCAN", "starting_structure": "a calculated one from the Alexandria database"}, "ground_state": {"method": "r²SCAN", "program": "dft", "energy_above_hull_meV_per_atom": 44, "magnetic_order": "ferromagnetic"}, "notes_on_the_results": {"notes": ["Spin–orbit coupling is added to the collinear state by second variation. In r²SCAN the spin moments within atomic spheres are Ta −0.18, Fe 2.48, Co 1.77 μB. The magnetic atoms are taken to be those of Fe and Co.", "The easy axis is c. Spins at right angles to it, along a, cost 1.01 meV per magnetic atom more, so K = 8.12 MJ/m³, to within about 0.35 from the k-points and how they are summed.", "In meV per magnetic atom, the energy along a less that along c is made of +1.01 from spin–orbit coupling in second variation with smearing, +0.02 from removing the smearing and −0.01 from the dipolar fields between the atoms (without a sample's shape). Half the change in each element's spin–orbit energy is Ta +0.92, Fe +0.13, Co −0.02. That splits what two elements cause together equally between them, and would add up to the first part if second order were exact.", "Orbital moments are means over a site's atoms, projected on orthogonalised (Löwdin) atomic orbitals, in second variation, and positive where parallel to the atom's spin.", "The dipolar part is summed over the spin density of the run without spin–orbit coupling. It leaves out each atom's field on itself, taking an atom to be all the points that lie nearest to it.", "In its projected form, r²SCAN sees the spin density only along the direction that is being tested, so a tilt of the spins away from that direction has no exchange field. Symmetry lets the spins cant when they lie along some of these directions. The projected form leaves out the energy of that canting, which can exceed the whole anisotropy, and reverse its sign.", "The finest k-mesh has 2,560 points. The directions' energies are summed on it by tetrahedra, which have no smearing but converge more slowly with the k-mesh. The density, the spin and orbital moments and the elements' shares have a Gaussian smearing of 0.1 eV. The PAW data and the cutoff, of 561 eV, are the defaults of the DFT code."]}, "run_times": {"this_property": ["r²SCAN single point (12 atoms, 320 k-points, spin-polarised): 49 s on 4 vCPUs (Intel Xeon).", "NumPy and SciPy, dipolar sum over the spin density: 8 s on 4 vCPUs (Intel Xeon).", "r²SCAN single point with force-theorem magnetic anisotropy, continued from the converged state (12 atoms, 320 k-points, 2,560-point k-mesh for the non-self-consistent bands, spin-polarised): 13 min on 4 vCPUs (Intel Xeon).", "Together these used 56 vCPU-minutes."]}}